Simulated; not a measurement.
{"formula": "Sr3Ga2O6", "space_group": "I4/mmm", "property": "surface energy and band edges", "of": {"face": "(0 0 1)", "termination": "O, with Sr at 0.30 Å beneath it as cut"}, "method": {"name": "r²SCAN on a slab, with HSE06 for the band edges that are marked so", "program": "dft", "known_error": "In our tests on ten faces, ionisation energies were on average 0.4 eV off in HSE06 and 0.8 in r²SCAN, and up to 1.1 and 1.7 too low (MgO), and seven faces' affinities 0.3 and 0.4 eV off on average, and up to 0.9 and 1.2; the surface energy is untested."}, "notes": ["The cut breaks 13.5 Sr–O (2.46 Å) bonds per nm², for the two new faces together.", "The slab is bare and stoichiometric. A learned potential (PET-OMat) chose its cut and starting positions, from which r²SCAN relaxed it, with its middle held. A reconstruction may have been missed.", "The remaining notes are on the crystal's structure and ground state.", "The gap in r²SCAN is typically 20 to 30% too narrow, by our tests."], "values": {"surface_energy_J_per_m2": 0.75, "ionisation_energy_eV": 4.26, "electron_affinity_eV": 2.48, "ionisation_energy_hse06_eV": 5.07, "electron_affinity_hse06_eV": 2.22, "gap_at_face_eV": 1.78, "tensile_surface_stress_averaged_over_directions_N_per_m": 1.6, "outer_atoms_move_out_from_slab_middle_A": {"O": 0.0}}, "structure": {"cell": {"a": 3.851, "c": 20.169}, "sites": [["Sr", "2a", 0, 0, 0], ["Sr", "4e", 0, 0, 0.1816], ["Ga", "4e", 0, 0, 0.3962], ["O", "4e", 0, 0, 0.3037], ["O", "8g", 0, 0.5, 0.0845]], "relaxed_in": "r²SCAN", "starting_structure": "a calculated one from the Open Quantum Materials Database", "slab": {"atoms": 33, "thickness_A": 30.3, "surface_cell": {"a": 3.85, "b": 3.85, "gamma": 90.0}}}, "ground_state": {"method": "r²SCAN", "program": "dft", "energy_above_hull_meV_per_atom": 16, "magnetic_order": "none"}, "run_times": {"this_property": ["The learned potential PET-OMat, first guess at the structure, which DFT may not use (11 atoms): 14 s on 4 vCPUs (AMD EPYC).", "The learned potential PET-OMat, screening and relaxations of candidate slabs, 3 runs (at most 128 atoms): from 41 s (1 face) to 7.4 min (13 faces) on 16 vCPUs (AMD EPYC), summing to 10 min.", "r²SCAN relaxation in a fixed cell, 6 runs (cell with vacuum): from 5 s (22 atoms, 25 k-points, 4 steps) to 72 s (66 atoms, 12 k-points, 7 steps) on 16 vCPUs (AMD EPYC), summing to 2.9 min.", "r²SCAN single point, 9 runs: from 8 s (11 atoms, 108 k-points) to 30 s (33 atoms, 12 k-points, cell with vacuum) on 4 vCPUs (AMD EPYC), summing to 2.6 min.", "r²SCAN single point, 7 runs: from 25 s (44 atoms, 10 k-points, cell with vacuum) to 4.0 min (66 atoms, 75 k-points, cell with vacuum) on 16 vCPUs (AMD EPYC), summing to 8.6 min.", "r²SCAN single point with band energies, 3 runs (cell with vacuum): from 19 s (33 atoms, 36 k-points, bands at 23 k-points) to 2.4 min (66 atoms, 24 k-points, bands at 24 k-points) on 16 vCPUs (AMD EPYC), summing to 3.4 min.", "r²SCAN single point with band energies, 2 runs (11 atoms, bands at 1 k-point): 7 s (72 k-points) and 7 s (49 k-points) on 4 vCPUs (AMD EPYC).", "HSE06 single point with band energies (11 atoms, 72 k-points, bands at 1 k-point): 12 s on 16 vCPUs (AMD EPYC).", "HSE06 single point, 3 runs (cell with vacuum): from 59 s (22 atoms, 16 k-points) to 15 min (44 atoms, 10 k-points) on 16 vCPUs (AMD EPYC), summing to 25 min.", "Together these used 14 vCPU-hours.", "These runs were for 3 cuts of its faces together."]}}